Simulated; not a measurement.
{"formula": "Cs8OI3Br3", "space_group": "R-3m", "property": "orbital make-up of the electronic states", "method": {"name": "r²SCAN+rVV10, with Löwdin's projections of the states", "program": "our DFT code", "known_error": "In our tests on 61 crystals, our DFT code and VASP agreed within 0.05 eV on a centre and 1 point on a share nine times in ten, but another choice of orbitals often changes a share by 10 to 60% of itself, and typically moves a centre by 0.1 eV, or by 0.3 for an early metal's d and 0.7 for a metal's p."}, "notes": ["Our DFT code projects the states on free atoms' orbitals, made orthogonal by Löwdin's method, and our own script averages over energy, so counts and shares are approximate.", "A shell's centre is the mean energy of the middle 80% of its filled states, over all its element's atoms, and its marks are the means around their 10% and 90% points. Its count includes its share of the bonds, so a formally empty shell has one too.", "What a shell has below the lowest energy that is counted, as in the 2s bands of N, O and F, is left out, so its count can be short.", "Energies are from the valence-band top, and states are counted down to −12 eV, or −17 for Cs 5p. A shell may have gaps between its marks, so its centre is a mean and needn't be a level. Weight in a distant band can pull a mark far out, and the centre too.", "The shares of the highest filled and the lowest empty state are means over any states that are degenerate with them. Those within 0.3 eV can differ, since a flatter band nearby can outweigh that state.", "The empty d shell of Cs isn't projected on, so the other atoms' shares take in part of that weight.", "These states are calculated without spin–orbit coupling, which would split Br 4p, Cs 5p and I 5p.", "The remaining notes are on the crystal's structure and ground state.", "The gap in r²SCAN+rVV10 is typically 20 to 30% too narrow, by our tests."], "caution": "Some of these results are doubtful; see the notes after them.", "structure": {"cell": {"a": 10.207, "c": 26.156}, "sites": [["Cs", "6c", 0, 0, 0.2563], ["Cs", "18h", 0.1361, 0.8639, 0.0633], ["O", "3a", 0, 0, 0], ["I", "9d", 0.5, 0, 0.5], ["Br", "9e", 0.5, 0, 0]], "relaxed_in": "r²SCAN+rVV10", "starting_structure": "a calculated one from the Alexandria database"}, "values": {"filled_shells": {"Cs 5p": {"electrons_per_atom": 6.0, "centre_eV": -8.68, "lower_mark_eV": -9.0, "upper_mark_eV": -8.4}, "O 2p": {"electrons_per_atom": 5.4, "centre_eV": 0.0, "lower_mark_eV": 0.0, "upper_mark_eV": 0.0}, "I 5p": {"electrons_per_atom": 5.8, "centre_eV": -2.27, "lower_mark_eV": -2.6, "upper_mark_eV": -2.1}, "Br 4p": {"electrons_per_atom": 5.8, "centre_eV": -2.82, "lower_mark_eV": -3.0, "upper_mark_eV": -2.6}}, "shares_within_0.3_eV_of_the_valence_band_top_percent": {"O 2p": 88, "the rest": 11}, "shares_within_0.3_eV_of_the_conduction_band_bottom_percent": {"I 5p": 1, "O 2p": 1, "Br 4p": 1, "the rest": 98}, "shares_of_the_highest_filled_state_percent": {"O 2p": 88, "I 5p": 1, "the rest": 11}, "shares_of_the_lowest_empty_state_percent": {"the rest": 100}}, "ground_state": {"method": "r²SCAN+rVV10", "program": "our DFT code", "energy_above_hull_meV_per_atom": 72, "magnetic_order": "none"}, "notes_on_the_results": {"notes": ["The highest energy at which Cs 5p holds most of the states is −8.33 eV, and the next band begins 5.20 eV above that.", "The rest of the states lies in shells that aren't named, such as most elements' outer s, or in no orbital, as between the atoms. At the conduction-band bottom it is so large that the named shells are a poor description. Most metals' empty p shells aren't projected on, so their neighbours' counts and shares take in part of that weight."]}, "run_times": {"this_property": ["Our DFT code, r²SCAN+rVV10 single point with density of states (15 atoms, 3×3×3 k-mesh, 7×7×7 k-mesh for the density of states): 85 s on 16 vCPUs (Intel Xeon)."]}}